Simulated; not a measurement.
{"formula": "Cs2NaBiBr6", "space_group": "P2_1/c", "property": "relaxed structure and formation energy", "method": {"name": "r²SCAN+rVV10", "program": "dft"}, "notes": ["A learned potential took the relaxation's first steps, and DFT finished it. No distortion of lower symmetry was looked for, except any that an order of spins or orbitals brings, so the crystal may be unstable against one.", "The values with spin–orbit coupling rest on a further run, with no atom moved. All the others leave it out. In our tests on four compounds of Pb, formation energies lay 0.12 eV per atom below measured enthalpies on average without the coupling, and 0.03 below with it.", "The hull is built from a list of measured and predicted phases of these elements, in the same method. Most of those were relaxed by a learned potential and then loosely by DFT, which in a few left the potential's cell as it was.", "Without spin–orbit coupling, which lowers free atoms of Tl, Pb, Bi and Po, the cohesive energy is too high.", "A label such as Br1 counts that element's sites, in the structure's order.", "The formation energy is relative to bcc Cs, bcc Na, rhombohedral Bi and solid Br₂.", "Without spin–orbit coupling, the gap in r²SCAN+rVV10 of a compound of Pb, Bi or Po can be far wider than the real one, as it is in PbTe and Bi₂Te₃.", "With spin–orbit coupling a gap in r²SCAN+rVV10 is usually too narrow, so it needn't be nearer the real one than the gap without."], "structure": {"cell": {"a": 7.967, "b": 7.98, "c": 13.89, "beta": 124.82}, "sites": [["Cs", "4e", 0.2422, 0.0325, 0.7496], ["Na", "2a", 0, 0, 0], ["Bi", "2d", 0.5, 0, 0.5], ["Br", "4e", 0.1927, 0.2136, 0.4768], ["Br", "4e", 0.2678, 0.7148, 0.4805], ["Br", "4e", 0.2935, -0.004, 0.2517]], "relaxed_in": "r²SCAN+rVV10", "before_relaxation": {"source": "a calculated one from the Alexandria database", "space_group": "P2_1/c", "cell": {"a": 8.174, "b": 8.234, "c": 14.234, "beta": 125.03}, "sites": [["Cs", "4e", 0.2406, 0.0399, 0.7499], ["Na", "2a", 0, 0, 0], ["Bi", "2d", 0.5, 0, 0.5], ["Br", "4e", 0.1905, 0.2093, 0.4706], ["Br", "4e", 0.2665, 0.7188, 0.474], ["Br", "4e", 0.3086, 0.0022, 0.2555]]}}, "values": {"formation_energy_eV_per_atom": -1.565, "energy_above_hull_meV_per_atom": 5, "cohesive_energy_eV_per_atom": 2.98, "band_gap_eV": 3.55, "gap_is_direct": false, "least_direct_gap_eV": 3.73, "density_g_per_cm3": 4.48, "volume_Å3_per_atom": 36.25, "magnetic_order": "none", "formation_energy_with_spin_orbit_eV_per_atom": -1.525, "band_gap_with_spin_orbit_eV": 2.72, "least_direct_gap_with_spin_orbit_eV": 2.72, "dimensions_of_bonding": 3, "is_polar": false, "nearest_neighbours_Å": {"Bi–Br": 2.85, "Na–Br": 2.87, "Cs–Br": 3.65}, "neighbours": {"Cs": "10 Br at 3.65 to 4.26 Å [2 more Br at 4.62 to 4.65 Å]", "Na": "6 Br (4 at 2.87 and 2 at 2.89 Å) [NaBr₆ octahedron]", "Bi": "6 Br at 2.85 Å [BiBr₆ octahedron]", "Br1": "1 Bi at 2.85 Å, 1 Na at 2.87 Å and 3 Cs (1 at 3.65, 1 at 3.86 and 1 at 3.96 Å)", "Br2": "1 Bi at 2.85 Å, 1 Na at 2.87 Å and 3 Cs (1 at 3.67, 1 at 3.83 and 1 at 4.00 Å)", "Br3": "1 Bi at 2.85 Å, 1 Na at 2.89 Å and 4 Cs at 3.72 to 4.26 Å"}, "lowest_mixture_of_other_formulas": [{"formula": "Cs3Bi2Br9", "space_group": "P6_3/mmc", "share_of_atoms": 0.467, "formation_energy_eV_per_atom": -1.427, "structure_is_by_analogy": true}, {"formula": "Cs3BiBr6", "space_group": "P4_2/m", "share_of_atoms": 0.333, "formation_energy_eV_per_atom": -1.632, "structure_is_from": "OQMD"}, {"formula": "NaBr", "space_group": "Fm-3m", "share_of_atoms": 0.2, "formation_energy_eV_per_atom": -1.8, "structure_is_from": "the Materials Project"}], "energy_above_that_mixture_meV_per_atom": 5}, "notes_on_the_results": {"notes": ["Through its 6 Br, Na shares corners with 6 Bi. Through its 6 Br, Bi shares corners with 6 Na. That count leaves out Cs.", "The Cs₃Bi₂Br₉ in the mixture lies 4 meV per atom below a measured form, which is in space group P-3m1 (COD 2106376).", "Another structure of this formula, one from OQMD in space group I4/m, is level with the crystal, and has nearly the same volume.", "No moments survive from a start with parallel spins.", "The band gap is indirect, from Γ to the zone-boundary point k = (0.5, 0, 0). The least direct gap lies at the zone-boundary point k = (0.5, 0, 0). Here k is in the reciprocal axes of the conventional cell."], "on_the_method": {"known_error": "On compounds with a large volume per atom in our tests, it missed measured formation enthalpies by 0.06 eV per atom and volumes by 1.7% on average. Its competing phases and elements may have used any of our builds. Put on one zero, their energies agreed within 0.13 meV per atom in nine of ten, but about one magnetic run in fifty ended in another state."}}, "run_times": {"relaxation_and_ground_state": ["The learned potential PET-MAD, first guess at the structure, which DFT may not use (20 atoms): 10 s on 4 vCPUs (AMD EPYC).", "r²SCAN+rVV10 single point (20 atoms, 18 k-points, spin-polarised): 10 s on 16 vCPUs (AMD EPYC).", "r²SCAN+rVV10 single point (20 atoms, 8 k-points): 16 s on 4 vCPUs (Intel Xeon).", "r²SCAN+rVV10 relaxation, 2 runs (20 atoms): 14 s (18 k-points, 6 steps) and 20 s (60 k-points, 2 steps) on 16 vCPUs.", "r²SCAN+rVV10 single point with band energies, 2 runs (20 atoms, 18 k-points): 14 s (bands at 36 k-points) and 17 s (bands at 47 k-points) on 16 vCPUs (AMD EPYC).", "r²SCAN+rVV10+SOC single point with band energies, 2 runs (20 atoms, 8 k-points): 19 s (bands at 13 k-points) and 23 s (with a search for the band edges over many further k-points) on 16 vCPUs (AMD EPYC).", "Together these used 33 vCPU-minutes."]}}